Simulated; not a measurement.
{"material": "Y(0001) on ScB₂(10−11) (aluminium diboride structure)", "family": "metal films on borides", "design": {"metal": "Y(0001)", "substrate": "ScB2(10-11)"}, "interface": "Y(0001) on ScB₂(10−11) (aluminium diboride structure)", "metal_structure": "hcp", "model": "A clean film on a clean face, at 0 K. It is strained to a common cell with at least six of its atoms to a layer, and never to a smaller one or a multiple of that, even where the two lattices match, so it usually meets the face at many different sites. The work of adhesion is the work to part them, or twice the metal's surface energy if that is less. The contact angle follows from it by the Young–Dupré equation.", "method": "r²SCAN+rVV10 with PAW at 450 eV, in the DFT code. The learned potential PET-MAD searched for the face's reconstruction and the film's placing, and DFT relaxed the lowest that it found, with the ceramic's lower half held and the film's outer layers rigid. There is no dipole correction. Each material's crystal and surface energy, and an insulator's band edges, were calculated once beforehand, and aren't among this design's timed runs.", "check_against_measurements": {"summary": "The work of adhesion was compared with published wetting, mostly read at second hand (Samsonov 1973, Passerone 2006 and 2007, and others). Nearly all is of liquid drops, whose works were divided by 0.78, the median ratio of the liquids' measured tensions to the calculated surface energies. On 18 pairs, changes were 1.21 J/m² off, against 1.36 for predicting none. All 18 were calculated to wet fully, though 13 were measured at over 90°, perhaps on oxidised faces. Each value is then twice the metal's surface energy, whatever the substrate. With one disputed pair, Cu on TiB₂, the method is no better than predicting no change. The height is unchecked. Those pairs are all on TiB₂, ZrB₂ and HfB₂, so the other borides are unchecked, as are films of Sb, Bi and compounds.", "properties": {"work of adhesion": {"bar": "missed, with an error in a change of 1.21 J/m² where at most 0.45 was allowed, and 55% of signs right where 80% were needed", "least_change_taken_as_resolved": "1.3 J/m²"}}}, "caution": "Some of these results are doubtful; see the notes after them.", "work_of_adhesion_J_per_m2": 2.42, "work_to_part_J_per_m2": 2.86, "work_to_part_before_sides_relax_J_per_m2": 3.56, "work_to_part_by_PET_MAD_J_per_m2": 2.54, "given_back_as_sides_relax_J_per_m2": {"film": 0.43, "ceramic": 0.28}, "contact_angle_degrees": 0, "metal_surface_energy_J_per_m2": 1.21, "ceramic_surface_energy_mean_of_both_faces_J_per_m2": 2.68, "first_layer_above_highest_ceramic_atom_angstrom": 2.11, "first_layer_to_nearest_ceramic_atom": {"Y–B": {"least_angstrom": 2.6, "mean_angstrom": 2.79, "film_atoms": 11, "film_atoms_near_the_least": 9, "near_means_within_angstrom": 0.35}, "Y–Sc": {"least_angstrom": 2.8, "mean_angstrom": 3.21, "film_atoms": 11, "film_atoms_near_the_least": 2, "near_means_within_angstrom": 0.35}}, "in_the_top_angstrom_of_a_cell_of_the_bare_face": "2 B and 1 Sc", "area_angstrom2": 125.6, "film_principal_strains": [0.0305, -0.0481], "angle_as_laid_between_film_shortest_in_plane_bond_and_face_shortest_repeat_degrees": 20.3, "k_mesh": [3, 2, 1], "crystals": ["ScB₂ is indexed in P6/mmm, with a = 3.139 Å, c = 3.518 Å, as DFT relaxed it. It started from the Crystallography Open Database's entry 1510831, which PET-MAD relaxed first."], "structure_relaxed_by_PET_MAD": {"cell_angstrom": [[3.136, -8.881, 0.0], [12.054, 5.921, 0.0], [0.0, 0.0, 28.92]], "elements": ["B", "B", "B", "B", "B", "B", "B", "B", "B", "Sc", "Sc", "Sc", "Sc", "Sc", "Sc", "Sc", "Sc", "Sc", "B", "B", "B", "B", "B", "B", "B", "B", "B", "B", "B", "B", "B", "B", "B", "B", "B", "B", "Sc", "Sc", "Sc", "Sc", "Sc", "Sc", "Sc", "Sc", "Sc", "B", "B", "B", "B", "B", "B", "B", "B", "B", "B", "B", "B", "B", "B", "B", "B", "B", "B", "Sc", "Sc", "Sc", "Sc", "Sc", "Sc", "Sc", "Sc", "Sc", "B", "B", "B", "B", "B", "B", "B", "B", "B", "B", "B", "B", "B", "B", "B", "B", "B", "B", "Sc", "Sc", "Sc", "Sc", "Sc", "Sc", "Sc", "Sc", "Sc", "B", "B", "B", "B", "B", "B", "B", "B", "B", "Y", "Y", "Y", "Y", "Y", "Y", "Y", "Y", "Y", "Y", "Y", "Y", "Y", "Y", "Y", "Y", "Y", "Y", "Y", "Y", "Y", "Y", "Y", "Y", "Y", "Y", "Y", "Y", "Y", "Y", "Y", "Y", "Y", "Y", "Y", "Y", "Y", "Y", "Y", "Y", "Y", "Y", "Y", "Y"], "positions_angstrom": [[2.814, -5.664, 5.5], [10.154, 0.257, 5.5], [6.484, -2.703, 5.5], [1.769, -2.703, 5.5], [9.108, 3.217, 5.5], [5.439, 0.257, 5.5], [0.724, 0.257, 5.5], [11.199, -2.703, 5.5], [7.529, -5.664, 5.5], [5.224, -4.813, 5.573], [12.563, 1.108, 5.573], [8.894, -1.853, 5.573], [4.179, -1.853, 5.573], [11.518, 4.068, 5.573], [7.848, 1.108, 5.573], [3.134, 1.108, 5.573], [13.609, -1.853, 5.573], [9.939, -4.813, 5.573], [2.836, -3.991, 5.987], [10.175, 1.929, 5.987], [6.506, -1.031, 5.987], [1.791, -1.031, 5.987], [12.266, -3.991, 5.987], [5.46, 1.929, 5.987], [3.881, -6.952, 5.987], [11.221, -1.031, 5.987], [7.551, -3.991, 5.987], [3.952, -3.598, 7.416], [11.291, 2.323, 7.416], [7.622, -0.637, 7.416], [2.906, -0.637, 7.416], [13.382, -3.598, 7.416], [6.576, 2.323, 7.416], [4.997, -6.558, 7.416], [12.336, -0.637, 7.416], [8.667, -3.598, 7.416], [2.605, -5.739, 7.844], [9.945, 0.182, 7.844], [6.275, -2.778, 7.844], [1.56, -2.778, 7.844], [8.899, 3.142, 7.844], [5.23, 0.182, 7.844], [0.515, 0.182, 7.844], [10.99, -2.778, 7.844], [7.32, -5.739, 7.844], [4.959, -4.908, 8.146], [12.298, 1.013, 8.146], [8.629, -1.948, 8.146], [3.914, -1.948, 8.146], [11.253, 3.973, 8.146], [7.583, 1.013, 8.146], [2.868, 1.013, 8.146], [13.344, -1.948, 8.146], [9.674, -4.908, 8.146], [5.987, -4.54, 9.6], [13.327, 1.372, 9.615], [9.654, -1.589, 9.603], [4.931, -1.58, 9.623], [12.285, 4.334, 9.605], [8.614, 1.374, 9.584], [3.888, 1.375, 9.623], [14.367, -1.588, 9.614], [10.699, -4.545, 9.6], [3.621, -3.713, 9.959], [10.972, 2.202, 9.929], [7.288, -0.746, 9.946], [2.576, -0.752, 9.987], [13.052, -3.712, 9.944], [6.243, 2.208, 9.949], [4.664, -6.677, 9.962], [12.006, -0.761, 9.964], [8.342, -3.708, 9.947], [2.285, -5.856, 10.332], [9.644, 0.065, 10.306], [5.964, -2.868, 10.322], [1.259, -2.897, 10.329], [8.598, 3.037, 10.303], [4.901, 0.073, 10.344], [0.204, 0.072, 10.327], [10.679, -2.894, 10.322], [7.019, -5.847, 10.327], [3.36, -5.48, 11.813], [10.7, 0.435, 11.762], [7.025, -2.478, 11.789], [2.314, -2.537, 11.828], [9.682, 3.409, 11.737], [5.978, 0.461, 11.806], [1.236, 0.446, 11.819], [11.713, -2.538, 11.79], [8.093, -5.469, 11.782], [5.756, -4.614, 12.039], [13.032, 1.271, 12.103], [9.363, -1.658, 12.088], [4.653, -1.692, 12.132], [12.021, 4.234, 12.064], [8.376, 1.303, 12.008], [3.586, 1.324, 12.121], [14.066, -1.697, 12.081], [10.453, -4.689, 12.083], [3.33, -3.849, 12.458], [10.668, 2.085, 12.389], [6.994, -0.819, 12.441], [2.268, -0.853, 12.539], [12.729, -3.832, 12.441], [5.94, 2.089, 12.479], [4.336, -6.8, 12.469], [11.696, -0.898, 12.51], [8.057, -3.784, 12.433], [10.306, -7.904, 14.685], [8.272, -5.34, 14.494], [10.039, -11.294, 14.497], [13.102, -5.424, 14.498], [11.219, -2.779, 14.522], [13.664, -8.514, 14.473], [17.343, -5.622, 14.539], [15.988, -2.64, 14.573], [16.659, -9.195, 15.09], [19.306, -2.888, 15.078], [16.593, 0.686, 14.665], [12.591, -7.512, 17.746], [10.411, -4.943, 17.51], [11.4, -11.061, 17.622], [16.04, -6.736, 17.602], [13.913, -3.882, 17.607], [11.683, -1.308, 17.798], [19.733, -5.867, 17.499], [17.454, -3.297, 17.81], [15.326, -0.483, 17.808], [9.072, -8.409, 17.846], [18.827, 0.198, 17.609], [10.572, -6.919, 20.578], [8.336, -4.228, 20.578], [9.236, -10.417, 20.578], [14.145, -6.112, 20.578], [11.909, -3.42, 20.578], [12.809, -9.61, 20.578], [17.718, -5.304, 20.578], [15.482, -2.613, 20.578], [16.381, -8.803, 20.578], [19.054, -1.806, 20.578], [16.818, 0.886, 20.578], [12.509, -7.547, 23.42], [10.273, -4.856, 23.42], [11.172, -11.045, 23.42], [16.081, -6.739, 23.42], [13.845, -4.048, 23.42], [11.609, -1.357, 23.42], [19.654, -5.932, 23.42], [17.418, -3.241, 23.42], [15.182, -0.55, 23.42], [8.936, -8.354, 23.42], [18.755, 0.258, 23.42]]}, "structure_relaxed_by_DFT": {"cell_angstrom": [[3.136, -8.881, 0.0], [12.054, 5.921, 0.0], [0.0, 0.0, 28.92]], "elements": ["B", "B", "B", "B", "B", "B", "B", "B", "B", "Sc", "Sc", "Sc", "Sc", "Sc", "Sc", "Sc", "Sc", "Sc", "B", "B", "B", "B", "B", "B", "B", "B", "B", "B", "B", "B", "B", "B", "B", "B", "B", "B", "Sc", "Sc", "Sc", "Sc", "Sc", "Sc", "Sc", "Sc", "Sc", "B", "B", "B", "B", "B", "B", "B", "B", "B", "B", "B", "B", "B", "B", "B", "B", "B", "B", "Sc", "Sc", "Sc", "Sc", "Sc", "Sc", "Sc", "Sc", "Sc", "B", "B", "B", "B", "B", "B", "B", "B", "B", "B", "B", "B", "B", "B", "B", "B", "B", "B", "Sc", "Sc", "Sc", "Sc", "Sc", "Sc", "Sc", "Sc", "Sc", "B", "B", "B", "B", "B", "B", "B", "B", "B", "Y", "Y", "Y", "Y", "Y", "Y", "Y", "Y", "Y", "Y", "Y", "Y", "Y", "Y", "Y", "Y", "Y", "Y", "Y", "Y", "Y", "Y", "Y", "Y", "Y", "Y", "Y", "Y", "Y", "Y", "Y", "Y", "Y", "Y", "Y", "Y", "Y", "Y", "Y", "Y", "Y", "Y", "Y", "Y"], "positions_angstrom": [[2.814, -5.664, 5.5], [10.154, 0.257, 5.5], [6.484, -2.703, 5.5], [1.769, -2.703, 5.5], [9.108, 3.217, 5.5], [5.439, 0.257, 5.5], [0.724, 0.257, 5.5], [11.199, -2.703, 5.5], [7.529, -5.664, 5.5], [5.224, -4.813, 5.573], [12.563, 1.108, 5.573], [8.894, -1.853, 5.573], [4.179, -1.853, 5.573], [11.518, 4.068, 5.573], [7.848, 1.108, 5.573], [3.134, 1.108, 5.573], [13.609, -1.853, 5.573], [9.939, -4.813, 5.573], [2.836, -3.991, 5.987], [10.175, 1.929, 5.987], [6.506, -1.031, 5.987], [1.791, -1.031, 5.987], [12.266, -3.991, 5.987], [5.46, 1.929, 5.987], [3.881, -6.952, 5.987], [11.221, -1.031, 5.987], [7.551, -3.991, 5.987], [3.952, -3.598, 7.416], [11.291, 2.323, 7.416], [7.622, -0.637, 7.416], [2.906, -0.637, 7.416], [13.382, -3.598, 7.416], [6.576, 2.323, 7.416], [4.997, -6.558, 7.416], [12.336, -0.637, 7.416], [8.667, -3.598, 7.416], [2.605, -5.739, 7.844], [9.945, 0.182, 7.844], [6.275, -2.778, 7.844], [1.56, -2.778, 7.844], [8.899, 3.142, 7.844], [5.23, 0.182, 7.844], [0.515, 0.182, 7.844], [10.99, -2.778, 7.844], [7.32, -5.739, 7.844], [4.959, -4.908, 8.146], [12.298, 1.013, 8.146], [8.629, -1.948, 8.146], [3.914, -1.948, 8.146], [11.253, 3.973, 8.146], [7.583, 1.013, 8.146], [2.868, 1.013, 8.146], [13.344, -1.948, 8.146], [9.674, -4.908, 8.146], [5.993, -4.538, 9.583], [13.333, 1.38, 9.609], [9.663, -1.584, 9.594], [4.943, -1.578, 9.61], [12.289, 4.338, 9.591], [8.627, 1.379, 9.574], [3.899, 1.38, 9.612], [14.377, -1.585, 9.611], [10.708, -4.535, 9.59], [3.636, -3.706, 9.923], [10.984, 2.206, 9.911], [7.305, -0.742, 9.904], [2.596, -0.747, 9.958], [13.07, -3.701, 9.924], [6.262, 2.214, 9.906], [4.683, -6.672, 9.929], [12.028, -0.75, 9.943], [8.353, -3.705, 9.915], [2.303, -5.845, 10.341], [9.66, 0.071, 10.301], [5.974, -2.869, 10.309], [1.264, -2.884, 10.317], [8.61, 3.052, 10.3], [4.928, 0.08, 10.342], [0.216, 0.076, 10.318], [10.689, -2.881, 10.315], [7.021, -5.841, 10.309], [3.372, -5.466, 11.785], [10.716, 0.454, 11.728], [7.042, -2.482, 11.73], [2.324, -2.518, 11.768], [9.682, 3.415, 11.72], [6.002, 0.469, 11.775], [1.264, 0.451, 11.767], [11.725, -2.524, 11.764], [8.096, -5.455, 11.718], [5.767, -4.62, 12.013], [13.047, 1.282, 12.116], [9.368, -1.658, 12.078], [4.673, -1.697, 12.141], [12.027, 4.24, 12.039], [8.389, 1.312, 11.978], [3.614, 1.311, 12.119], [14.083, -1.692, 12.102], [10.446, -4.674, 12.076], [3.34, -3.819, 12.368], [10.668, 2.101, 12.336], [7.026, -0.822, 12.357], [2.27, -0.852, 12.468], [12.735, -3.817, 12.377], [5.965, 2.121, 12.379], [4.371, -6.789, 12.387], [11.689, -0.885, 12.478], [8.054, -3.792, 12.351], [10.262, -7.922, 14.455], [8.237, -5.366, 14.408], [10.154, -11.278, 14.437], [13.241, -5.343, 14.444], [11.195, -2.772, 14.494], [13.706, -8.464, 14.43], [17.355, -5.595, 14.477], [16.119, -2.574, 14.502], [16.68, -9.289, 15.181], [19.382, -2.925, 15.154], [16.481, 0.773, 14.46], [12.639, -7.533, 17.66], [10.493, -5.025, 17.309], [11.496, -11.106, 17.532], [16.058, -6.713, 17.515], [13.938, -3.79, 17.472], [11.694, -1.302, 17.723], [19.795, -5.87, 17.371], [17.478, -3.325, 17.726], [15.438, -0.454, 17.724], [9.184, -8.422, 17.751], [18.874, 0.198, 17.518], [10.567, -6.92, 20.457], [8.331, -4.229, 20.457], [9.23, -10.418, 20.457], [14.139, -6.113, 20.457], [11.903, -3.421, 20.457], [12.803, -9.611, 20.457], [17.712, -5.305, 20.457], [15.476, -2.614, 20.457], [16.375, -8.804, 20.457], [19.049, -1.807, 20.457], [16.812, 0.884, 20.457], [12.503, -7.548, 23.3], [10.267, -4.857, 23.3], [11.166, -11.046, 23.3], [16.076, -6.74, 23.3], [13.84, -4.049, 23.3], [11.604, -1.358, 23.3], [19.648, -5.933, 23.3], [17.412, -3.242, 23.3], [15.176, -0.551, 23.3], [8.93, -8.355, 23.3], [18.749, 0.257, 23.3]]}, "work_of_adhesion_is_capped": "The calculated work to part is larger than the metal's own work of cohesion, so the work of adhesion is the latter. The work to part is the interface's, and a margin of under about 0.1 J/m² doesn't settle which would break first.", "notes_on_the_results": {"warnings": ["The first layer's atoms have moved sideways against one another by 1.0 Å in rms, so that layer has turned or rearranged under the rest of the film, and the results are for that structure. In PET-MAD this placing takes 2.54 J/m² to part, against a median of 2.54 for all 16.", "The ceramic's top, from which the height is taken, is at its highest B, and 0.24 Å above the bare face's. Of the atoms in its outer 1 Å, 8 of 18 B have risen by 0.11 to 0.24 Å and 3 of 9 Sc have sunk by 0.13 to 0.18 Å. The rest have kept their heights within 0.1 Å."]}, "run_times": ["search of a film's placings with PET-MAD (152 atoms): 173 s on 16 vCPUs (AMD EPYC).", "r²SCAN+rVV10 relaxation of a slab, 6 runs (44 to 152 atoms): 31 to 757 s each on 16 vCPUs (AMD EPYC, Intel Xeon)."]}